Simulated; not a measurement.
{"material": "amorphous Ti₆₄Y₃₆ oxide", "nominal_atomic_percent": {"O": 64.54, "Ti": 22.7, "Y": 12.77}, "how_its_cells_were_made": "The learned potential PET-MAD-S 1.6 cooled 6 melts of about 100 atoms (starting temperature 3000 to 3700 K) at 67 to 220 K/ps, with its pressure corrected to DFT's, to 45% of their starting temperature, and then to 300 K in a few ps. VASP, in r²SCAN+rVV10 without spin, then relaxed each glass's atoms and volume at 0 K. Springs kept the hot anions from pairing. So fast a quench leaves more disorder than a real glass has, and the composition may really crystallise or unmix.", "cell": "Number 3 of 6. One cell's values scatter about the glass's.", "atoms_in_the_cell": {"O": 67, "Ti": 23, "Y": 14}, "structure": {"method": "A learned potential's quench, last relaxed in r²SCAN+rVV10 by our DFT code.", "cubic_cell_side_angstrom": 10.815, "positions_angstrom": {"O": [[8.91, 10.4, 0.64], [6.65, 0.58, 6.06], [5.9, 3.79, 7.33], [7.42, 8.39, 1.14], [9.79, 9.27, 8.57], [4.73, 6.63, 9.23], [7.59, 7.8, 9.55], [10.14, 7.74, 10.73], [10.25, 4.24, 5.42], [5.64, 6.52, 6.89], [7.58, 8.6, 6.53], [2.04, 8.16, 3.4], [10.19, 2.13, 3.31], [4.89, 8.83, 2.29], [4.4, 2.15, 5.72], [10.63, 6.48, 4.2], [3.73, 3.96, 9.3], [4.34, 9.61, 10.61], [2.07, 5.25, 4.82], [6.26, 4.51, 9.76], [8.69, 2.34, 0.7], [4.55, 4.81, 4.89], [9.76, 1.17, 9.21], [8.79, 0.12, 3.57], [3.53, 6.0, 2.54], [2.27, 8.51, 8.65], [7.19, 2.25, 9.22], [3.91, 1.17, 1.01], [9.9, 1.27, 6.01], [8.81, 4.19, 3.34], [1.07, 2.83, 9.1], [8.68, 5.52, 0.11], [3.71, 9.79, 5.85], [7.16, 8.5, 3.69], [5.72, 6.38, 0.79], [7.75, 5.85, 8.3], [10.18, 7.19, 6.8], [1.52, 2.88, 4.1], [1.3, 5.33, 9.98], [8.22, 3.16, 6.76], [5.45, 8.95, 8.1], [9.9, 9.64, 5.54], [9.45, 4.01, 8.92], [6.87, 3.08, 4.58], [4.66, 0.9, 8.67], [6.17, 5.89, 3.19], [0.87, 2.01, 0.63], [2.14, 2.95, 6.68], [6.39, 0.21, 2.72], [1.05, 10.77, 3.22], [6.25, 0.54, 0.17], [3.7, 10.78, 3.36], [0.61, 5.08, 7.48], [3.84, 2.96, 3.4], [4.56, 7.52, 4.8], [6.17, 3.21, 1.8], [1.41, 10.76, 5.61], [1.84, 7.58, 5.96], [1.33, 10.32, 0.0], [0.35, 4.81, 2.01], [7.51, 10.4, 9.09], [9.68, 8.52, 2.77], [3.89, 3.99, 1.05], [2.17, 7.67, 0.62], [3.21, 5.49, 7.41], [7.7, 5.88, 5.38], [1.41, 0.34, 8.27]], "Ti": [[5.0, 10.64, 1.52], [4.81, 5.09, 8.23], [5.58, 10.37, 9.35], [3.0, 6.72, 4.05], [6.16, 7.58, 2.17], [0.6, 6.14, 5.84], [2.37, 9.87, 4.22], [8.36, 4.24, 5.1], [2.97, 3.53, 5.06], [7.12, 6.08, 10.38], [7.64, 3.88, 8.43], [0.71, 1.0, 9.84], [2.01, 4.37, 8.57], [8.95, 8.98, 10.17], [6.81, 7.65, 7.81], [4.88, 4.22, 2.58], [8.18, 1.1, 10.31], [8.33, 9.59, 2.37], [2.52, 9.07, 10.37], [10.74, 3.86, 3.57], [10.46, 0.42, 4.5], [6.15, 2.36, 6.09], [5.78, 6.06, 4.97]], "Y": [[3.5, 5.94, 0.21], [2.24, 1.66, 2.31], [10.43, 3.73, 0.17], [0.36, 7.15, 1.93], [10.0, 6.25, 8.87], [8.97, 7.78, 4.88], [3.73, 7.77, 7.17], [0.67, 9.21, 7.14], [10.57, 2.89, 7.25], [7.88, 2.11, 2.75], [3.09, 0.88, 7.0], [8.5, 10.65, 7.09], [5.57, 9.93, 4.56], [5.17, 2.63, 10.61]]}}, "density": {"method": "The volume that VASP's r²SCAN+rVV10 gave after the learned potential's quench.", "known_error": "It was 4% from the measured density (root mean square) in 45 oxide glasses and dense films.", "g_per_cm3": 4.49}, "thermal_conductivity": {"method": "Calculated by the harmonic theory of Allen and Feldman, in r²SCAN+rVV10 without spin, by our plane-wave PAW DFT code. That relaxed the cell's atoms again at its volume, to 0.003 eV/Å, and found its force constants by perturbation theory, at 500 eV and Γ. They were interpolated to 4×4×4 wavevectors, with the long-ranged forces of the Born charges. A mode's diffusivity sums its couplings to the others by the heat flux, and we gave that sum's delta function a Gaussian's standard deviation of 1.1 meV, which is four spacings of the lower half of the modes. The modes have Bose–Einstein statistics, and the structure is frozen at every temperature. Anharmonicity, the long free paths of sound waves, any electrons' heat and a film's interfaces are left out.", "known_error": "It usually reads low, and it failed its check on films. For about 55 bulk oxide glasses at room temperature, it gave a median 0.8 of the measured value, and 0.65 to 1.1 for eight in ten. About a quarter of those were measured as diffusivities, which we multiplied by our own heat capacities. For 19 oxide and nitride films the median was 0.8 too, but that range was 0.5 to 1.6, and it predicted the changes between one laboratory's films no better than assuming none. In–Zn and In–Ga–Zn oxides read 0.45 to 0.75, and no oxide of Hf or Zr could be checked. Other temperatures are nearly unchecked, and the cold values can be much lower still, as Si₃N₄'s was at 100 K.", "at_300_k_w_per_m_k": 1.02, "along_x_y_and_z_at_300_k_w_per_m_k": [1.05, 0.995, 1.03], "by_temperature_w_per_m_k": {"100 K": 0.491, "150 K": 0.695, "200 K": 0.843, "250 K": 0.949, "300 K": 1.02, "400 K": 1.12, "500 K": 1.17, "600 K": 1.21}}, "dielectric_response": {"method": "Perturbation theory in r²SCAN+rVV10 by our DFT code, on a shifted 2×2×2 mesh, with the ions' part from the harmonic modes at Γ. One soft mode can dominate that part in a cell.", "known_error": "These weren't themselves checked against measurements. In 356 oxide cells both constants were a median 2% above those of a method in VASP, whose static constant erred by about 25% against measured oxides. That one was 1.6 to 1.8 times too high for five of nine films with much La or Zr, and only 0.4 to 0.6 of the four highest measured constants, those of Nb₂O₅, SrTa₂O₆, LaLuO₃ and a bismuth borate.", "electronic_dielectric_constant": 4.73, "static_dielectric_constant": 21.9, "mean_born_charges_e": {"O": -2.48, "Ti": 4.75, "Y": 4.05}}, "notes_on_the_results": {"remarks": ["1 of the 6 melts showed Bragg peaks at first, and ended amorphous only when cooled again, faster."]}, "run_times": ["r²SCAN+rVV10 relaxation, perturbation theory with a field and Allen–Feldman sums in our DFT code (104 atoms): 627 s on 16 vCPUs (AMD EPYC)."]}